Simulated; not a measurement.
{"formula": "Cs2NaErCl6", "space_group": "Fm-3m", "property": "lattice thermal conductivity", "of": {"temperature_K": 600}, "method": {"name": "the phonons' Boltzmann equation with three-phonon, four-phonon and isotope scattering, and wave-like tunnelling between branches, on forces from r²SCAN+rVV10", "program": "Our DFT code, phono3py 4.13 and FourPhonon 1.3, with our own scripts for the force constants", "known_error": "In our tests near 300 K, some in PBEsol, crystals that were too anharmonic for this method or had imaginary modes came out at 0.3 to 4 times the measured value."}, "notes": ["The crystal is taken as perfectly ordered, and any mixing of its elements on one kind of site, as in a solid solution, would usually lower the conductivity, and greatly if their masses differ widely.", "Wavevectors q are in the reciprocal axes of the conventional cell.", "Our tests of these vibrations against measurement had no crystal with a partly filled 4f shell in the core.", "The remaining notes are on the crystal's structure and ground state.", "Er is calculated as trivalent, with its 4f electrons held in the core, so their moment and levels are left out. Its PAW file is pslibrary's, regenerated with an added f projector that was set by agreement with VASP.", "The gap in r²SCAN+rVV10 is usually too narrow, but the 4f levels that are left out, above all Pr's and Tb's, can really lie inside a wide gap, and make the real one narrower still."], "caution": "Some of these results are doubtful; see the notes after them.", "values": {"conductivity_W_per_m_K": null}, "structure": {"cell": {"a": 10.59}, "sites": [["Cs", "8c", 0.25, 0.25, 0.25], ["Na", "4a", 0, 0, 0], ["Er", "4b", 0.5, 0.5, 0.5], ["Cl", "24e", 0.2555, 0, 0]], "relaxed_in": "r²SCAN+rVV10", "starting_structure": "a calculated one from the Materials Project"}, "ground_state": {"method": "r²SCAN+rVV10", "program": "our DFT code", "energy_above_hull_meV_per_atom": 0, "magnetic_order_without_4f_moments": "none"}, "notes_on_the_results": {"notes": ["The conductivity isn't settled, since in displacements as large as thermal motion's at 600 K the cubic forces are 36.8% of the harmonic ones, and we trust force constants of the lattice at rest only up to 30%. The fitted force constants give no imaginary phonon.", "Its phonons' widths are on average 32.5% of their frequencies, counting none as over 100%, where we trust this perturbation theory only up to 8%. Without four-phonon scattering, whose calculated rates are unsure once they are so high, the mean width would be 13.0%. The solution itself came to 0.29 W/(m K), as a mean over directions. That and the figures below may be far off, and count as no values. In our tests, crystals that were too anharmonic mostly came out at 0.4 to 0.9 times their measured conductivities, but CuI at 4 times. The force constants were fitted to the forces in 52 randomly displaced supercells, with Born charges found by perturbation theory in our DFT code with r²SCAN.", "The heat capacity is 1.38 MJ/(m³ K). In displacements as large as classical thermal motion's, the cubic forces are 37% of the harmonic ones. The strongest bonds set that figure, which says little of a loosely held atom. Over all the modes, most of which carry little heat, the phonons' widths are on average 32.5% of their frequencies, and would be 13.0% without four-phonon scattering. Four-phonon collisions make 40% of the scattering of those that carry the heat.", "Half of the heat is carried by phonons below 25 cm⁻¹, and nine tenths below 133, in a spectrum that reaches 306 and whose widest gap runs from 191 to 240. Half is carried by free paths of over 3.1 nm, in modes that hold 0.66% of the heat capacity. Half is carried by phonons that are faster than 1.7 km/s, and half by those that live longer than 1.8 ps. These medians follow whichever modes still carry the heat, so more scattering can raise them.", "By frequency, in steps of 20 cm⁻¹ from zero, the shares of the heat are 28, 44, 8, 6, 1, 2, 2, 0, 3 and 3%, with 3% above 200. By branch, counted from the lowest at each wavevector, the first 6 carry 24, 26, 22, 2, 1 and 1%, and the other 24 together 24%.", "These are the 8 modes with the largest shares of the heat on this mesh of 729 wavevectors, each with its number of equivalent wavevectors, its frequency, speed and lifetime, and their joint share: branch 3 at q = (1/9, 1/9, 1/9), ×8, 20 cm⁻¹, 3.1 km/s, 4.7 ps, 9.8%; branch 3 at q = (2/9, 0, 0), ×6, 24 cm⁻¹, 3.1 km/s, 5.8 ps, 8.3%; branch 1 at q = (1/9, 1/9, 1/9), ×8, 13 cm⁻¹, 2.0 km/s, 7.0 ps, 6.1%; branch 2 at q = (1/9, 1/9, 1/9), ×8, 13 cm⁻¹, 2.0 km/s, 7.0 ps, 6.1%; branch 2 at q = (1/3, 1/9, 1/9), ×24, 22 cm⁻¹, 1.8 km/s, 2.6 ps, 3.8%; branch 2 at q = (2/9, 2/9, 0), ×12, 21 cm⁻¹, 1.8 km/s, 4.2 ps, 3.6%; branch 1 at q = (1/3, 1/9, 1/9), ×24, 21 cm⁻¹, 1.7 km/s, 2.2 ps, 2.9%; branch 3 at q = (2/9, 2/9, 0), ×12, 31 cm⁻¹, 2.7 km/s, 1.3 ps, 2.3%. The modes nearest Γ also stand for the longer waves that the mesh misses, so their shares, and those of the lowest frequencies, depend on the mesh. The four-phonon rates are sampled at random, so the lifetime and share of a mode that is scattered mostly that way can be far off.", "It would be 51% higher without four-phonon scattering, the same with one isotope of each element, and the same by relaxation times. Tunnelling between modes gives 56% of it, or 0.16 W/(m K), which is left out of the shares of the heat above. Our own correction for the longest sound waves, which phono3py's mesh samples poorly, gives 7% of the conductivity. In grains of 100 nm, whose walls scatter every phonon, it is 0.28 W/(m K), or 97% as much. That includes 0.16 W/(m K) of tunnelling, which was calculated again with the walls' scattering added to the modes' widths. Of the heat in those grains, tunnelling aside, half is carried below 27 cm⁻¹ and nine tenths below 171, and the lowest three branches carry 69%. Tunnelling isn't calculated again for the mean values without four-phonon scattering and with one isotope of each element, but is held at 0.16 W/(m K).", "By the fitted force constants, the lowest optical mode at Γ is 30 cm⁻¹, with 100% of its kinetic energy on Cl; and the lowest mode of the waves that double the cell, at X, is 33 cm⁻¹, moving the atoms mostly across the wavevector, with 100% of its kinetic energy on Cl. Under 40 cm⁻¹ the fit can be off by tens of cm⁻¹, and can hide a weak instability. A mode can be low because its atoms are heavy, so these shares needn't show which atom is held most loosely.", "At 600 K its phonons are strongly damped. Heat then also shifts their frequencies, which is left out, and can change the value by a third or more. The 4f levels of Er, which scatter phonons and hold heat in a real crystal, are left out.", "A separate calculation of its harmonic spectrum, by frozen waves, found no imaginary mode at its own wavevectors."]}, "run_times": {"this_property": ["Drawing of randomly displaced supercells: 1 s on 4 vCPUs (Intel Xeon).", "Our DFT code, r²SCAN+rVV10 single point, 38 runs: from 12 s (40 atoms, 2 k-points) to 30 s (50 atoms, 2 k-points) on 4 vCPUs (AMD EPYC), summing to 12 min.", "Our DFT code, r²SCAN+rVV10 single point, 18 runs: from 9 s (40 atoms, 4 k-points) to 18 s (50 atoms, 2×2×2 k-mesh) on 16 vCPUs, summing to 3.9 min.", "Our DFT code, r²SCAN DFPT permittivity and Born charges with their ground state (10 atoms, 3×3×3 k-mesh, 4×4×4 k-mesh for the field's response in a reduced basis, 10×10×10 k-mesh for the sum of the electric susceptibility): 3.6 min on 4 vCPUs (AMD EPYC).", "phono3py and FourPhonon, phonon Boltzmann transport with three-phonon scattering and randomly sampled four-phonon processes, after a fit of force constants to given forces (10 atoms, 729 three-phonon q-points): 41 s on 16 vCPUs (Intel Xeon).", "Together these used 2.2 vCPU-hours."]}}